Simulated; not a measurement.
{"formula": "CoUO4", "space_group": "Imma", "property": "a calculation that gave no result", "of": {"calculation": "magnetocrystalline anisotropy", "settings": {"functional": "r2SCAN", "self-consistent": true}}, "method": {"name": "magnetocrystalline anisotropy, for the crystal as relaxed in r²SCAN+U (U = 2.3 eV on Co and 1 eV on uranium)", "program": "dft"}, "notes": ["The remaining notes are on the crystal's structure and ground state.", "In our tests on oxides, the gap in r²SCAN with a U missed measured ones by 0.5 eV on average, and was about as often too wide as too narrow.", "With spin–orbit coupling a gap in r²SCAN+U is usually too narrow, so it needn't be nearer the real one than the gap without.", "r²SCAN+U can choose the wrong magnetic order, or give one to a crystal that really has none."], "structure": {"cell": {"a": 6.504, "b": 6.984, "c": 6.519}, "sites": [["Co", "4a", 0, 0, 0], ["U", "4e", 0, 0.25, 0.4707], ["O", "8h", 0, 0.0216, 0.6953], ["O", "8i", 0.2006, 0.25, 0.028]], "relaxed_in": "r²SCAN+U (U = 2.3 eV on Co and 1 eV on uranium)", "starting_structure": "a measured one from the Crystallography Open Database"}, "ground_state": {"method": "r²SCAN+U", "program": "dft", "energy_above_hull_meV_per_atom": 10, "magnetic_order": "antiferromagnetic"}, "notes_on_the_results": {"notes": ["The anisotropy is not settled, since the spins' response to spin–orbit coupling comes out unstable. An unstable response may be the method's fault, or the calculated collinear order may be no minimum."]}, "run_times": {"this_calculation": ["r²SCAN single point with force-theorem magnetic anisotropy, stopped by an error, 3 runs (24 atoms, 32 k-points, spin-polarised): 52 s to 2.0 min each on 16 vCPUs (AMD EPYC), summing to 3.8 min."]}}